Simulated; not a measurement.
{"formula": "CdZnTeSe", "space_group": "Cc", "property": "relaxed structure and formation energy", "method": {"name": "r²SCAN+rVV10", "program": "dft", "known_error": "On compounds with a large volume per atom in our tests, it missed measured formation enthalpies by 0.06 eV per atom and volumes by 1.7% on average. Its competing phases and elements may have used one too. Put on one zero, their energies agreed within 0.13 meV per atom in nine of ten, but about one magnetic run in fifty ended in another state."}, "notes": ["A learned potential took the relaxation's first steps, and DFT finished it. No distortion of lower symmetry was looked for, except any that an order of spins or orbitals brings, so the crystal may be unstable against one.", "The values with spin–orbit coupling rest on a further run, with no atom moved. All the others leave it out.", "The hull is built from a list of measured and predicted phases of these elements, in the same method. Most of those were relaxed by a learned potential and then loosely by DFT, which in a few left the potential's cell as it was.", "The gap in r²SCAN+rVV10 is typically 20 to 30% too narrow, by our tests.", "With spin–orbit coupling a gap in r²SCAN+rVV10 is usually too narrow, so it needn't be nearer the real one than the gap without."], "values": {"formation_energy_eV_per_atom": -0.638, "energy_above_hull_meV_per_atom": 35, "cohesive_energy_eV_per_atom": 2.69, "band_gap_eV": 1.3, "gap_is_direct": true, "least_direct_gap_eV": 1.3, "density_g_per_cm3": 5.69, "volume_Å3_per_atom": 28.06, "magnetic_order": "none", "formation_energy_with_spin_orbit_eV_per_atom": -0.632, "band_gap_with_spin_orbit_eV": 1.14, "least_direct_gap_with_spin_orbit_eV": 1.14, "dimensions_of_bonding": 3, "is_polar": true, "nearest_neighbours_Å": {"Zn–Se": 2.46, "Zn–Te": 2.63, "Cd–Se": 2.65}, "neighbours": {"Cd": "2 Se at 2.65 Å and 2 Te at 2.81 Å [CdSe₂Te₂ tetrahedron, angles 103 to 113°]", "Zn": "2 Se at 2.46 Å and 2 Te at 2.63 Å [ZnSe₂Te₂ tetrahedron, angles 106 to 115°]", "Te": "2 Zn at 2.63 Å and 2 Cd at 2.81 Å", "Se": "2 Zn at 2.46 Å and 2 Cd at 2.65 Å"}, "lowest_mixture_of_other_formulas": [{"formula": "CdTe", "space_group": "F-43m", "share_of_atoms": 0.5, "formation_energy_eV_per_atom": -0.517, "structure_is_from": "the Materials Project"}, {"formula": "ZnSe", "space_group": "F-43m", "share_of_atoms": 0.5, "formation_energy_eV_per_atom": -0.828, "structure_is_from": "the Materials Project"}], "energy_above_that_mixture_meV_per_atom": 35}, "structure": {"cell": {"a": 8.637, "b": 8.634, "c": 7.363, "beta": 125.16}, "sites": [["Cd", "4a", 0, 0.1352, 0], ["Zn", "4a", 0.023, 0.3875, 0.4997], ["Te", "4a", 0.1517, 0.1377, 0.7501], ["Se", "4a", 0.1255, 0.3885, 0.2497]], "relaxed_in": "r²SCAN+rVV10", "before_relaxation": {"source": "a calculated one from the Open Quantum Materials Database", "space_group": "Cc", "cell": {"a": 8.736, "b": 8.736, "c": 7.483, "beta": 125.29}, "sites": [["Cd", "4a", 0, 0.1347, 0], ["Zn", "4a", 0.0214, 0.3868, 0.5], ["Te", "4a", 0.1494, 0.1377, 0.75], ["Se", "4a", 0.1236, 0.388, 0.25]]}}, "notes_on_the_results": {"notes": ["Through its 2 Te and 2 Se, Cd shares corners with 4 Cd (Cd–Se/Te–Cd 102 to 105°) and 8 Zn. Through its 2 Te and 2 Se, Zn shares corners with 8 Cd and 4 Zn (Zn–Se/Te–Zn 114 to 116°).", "The formation energy is relative to hcp Cd, hcp Zn, trigonal Te and trigonal Se.", "Another structure of this formula, one from the Materials Project in space group R3m, lies 70 meV per atom above the crystal.", "No moments survive from a start with parallel spins.", "The band gap is direct, at Γ."]}, "run_times": {"relaxation_and_ground_state": ["The learned potential PET-MAD, first guess at the structure, which DFT may not use (8 atoms): 10 s on 4 vCPUs (Intel Xeon).", "r²SCAN+rVV10 single point, 3 runs (8 atoms): from 8 s (32 k-points) to 26 s (180 k-points) on 4 vCPUs (AMD EPYC), summing to 45 s.", "r²SCAN+rVV10 relaxation (8 atoms, 45 k-points, 5 steps): 18 s on 4 vCPUs (AMD EPYC).", "r²SCAN+rVV10 single point with band energies (8 atoms, 45 k-points, bands at 106 k-points): 11 s on 16 vCPUs (AMD EPYC).", "r²SCAN+rVV10 single point with band energies (8 atoms, 45 k-points, bands at 5 k-points): 9 s on 4 vCPUs (AMD EPYC).", "r²SCAN+rVV10+SOC single point with band energies, 2 runs (8 atoms, 32 k-points): 13 s (bands at 9 k-points) and 14 s (with a search for the band edges over many further k-points) on 16 vCPUs (AMD EPYC).", "Together these used 16 vCPU-minutes."]}}